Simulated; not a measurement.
{"formula": "Sm3NiGaS7", "space_group": "P6_3", "property": "spontaneous polarisation and its reversal", "method": {"name": "r²SCAN, with a search for a non-polar structure from which the Berry phase could be followed, at 0 K", "program": "Our DFT code, with our own scripts for that search", "known_error": "The error of these figures isn't known, since our tests against measurement counted no such run."}, "notes": ["Of six far references that were found, DFT was given only the two that a learned potential, PET-OMat, chose after relaxing each itself. No value here is the potential's.", "References were sought only in the crystal's primitive cell. An antipolar order that needs a larger cell wasn't tried, and could lie far lower, even below the crystal.", "The search can miss a real ferroelectric, as in our tests it did NaNO₂, which reverses by turning its groups.", "The remaining notes are on the crystal's structure and ground state.", "Sm is calculated as trivalent, with its 4f electrons held in the core, so their moment and levels are left out. Its PAW file is pslibrary's, regenerated with an added f projector that was set by agreement with VASP.", "Sm's empty 4f level may really lie below the conduction band, and narrow the gap.", "r²SCAN can choose the wrong magnetic order, or give one to a crystal that really has none."], "caution": "Some of these results are doubtful; see the notes after them.", "values": {"spontaneous_polarisation_μC_per_cm2": null, "switching_barrier_upper_bound_meV_per_atom": null, "polar_well_depth_upper_bound_meV_per_atom": null, "ideal_switching_field_upper_bound_MV_per_cm": null}, "structure": {"cell": {"a": 9.746, "c": 6.188}, "sites": [["Sm", "6c", 0.1566, 0.376, 0], ["Ni", "2a", 0, 0, 0.1732], ["Ga", "2b", "1/3", "2/3", 0.5755], ["S", "2b", "1/3", "2/3", 0.2132], ["S", "6c", 0.0896, 0.5671, 0.7262], ["S", "6c", 0.0984, 0.2288, 0.4121]], "relaxed_in": "r²SCAN", "starting_structure": "a calculated one from the Materials Project"}, "ground_state": {"method": "r²SCAN", "program": "our DFT code", "energy_above_hull_meV_per_atom": 0, "magnetic_order_without_4f_moments": "antiferromagnetic"}, "notes_on_the_results": {"notes": ["Those differ slightly, which adds to the error of any difference between the runs, and can by itself fail a check.", "This run failed a check, so its figures are only in these notes, as calculated, and aren't given as values. The non-polar structure that was found is so distant that, without a firm path to it, it says little of the polar well.", "No polarisation or barrier is given. The reference is a non-polar structure halfway to the reversed crystal, but it came out with no gap, or one under 0.15 eV, which in a magnet may be a failing of the calculation. Each atom is taken straight to a nearby place of its kind in the reversed copy, so routes on which a group turns far, and most on which layers slide, aren't tried.", "Relaxed with its symmetry held, the reference has space group P-1, and came out 222 meV per atom above the crystal.", "With its own axes and origin, it has a = 6.445 Å, b = 9.337 Å, c = 9.569 Å, alpha = 62.12°, beta = 87.99° and gamma = 85.06°, with Sm at 2i (0.1784, 0.7948, 0.8021), Sm at 2i (0.3044, 0.3688, 0.8176), Sm at 2i (0.3049, 0.8266, 0.3935), Ni at 1a (0, 0, 0), Ni at 1d (0.5, 0, 0), Ga at 2i (0.2491, 0.4366, 0.2325), S at 1b (0, 0, 0.5), S at 1c (0, 0.5, 0), S at 1e (0.5, 0.5, 0), S at 1h (0.5, 0.5, 0.5), S at 2i (0.0406, 0.6065, 0.6167), S at 2i (0.2152, 0.1058, 0.1087), S at 2i (0.2551, 0.738, 0.1371), S at 2i (0.2827, 0.0953, 0.7767) and S at 2i (0.4598, 0.2009, 0.3629).", "Another reference, in space group P6_3/m, lies 316 meV per atom above the crystal. It gives no polarisation, since it came out with no gap, or one under 0.15 eV, which in a magnet may be a failing of the calculation.", "The lowest reference did relax, but we give no depth for the polar well where a calculation on its route failed or is in doubt.", "The search found only far references, which take a large shear, or a shift of over 1.2 Å for some atom or 0.56 Å as a root mean square. A real crystal may well not switch by so long a route.", "The remaining notes are on the crystal's structure and ground state.", "Without a U, the gap in r²SCAN of a compound with moments on an open d shell can be several times too narrow."]}, "run_times": {"this_property": ["The learned potential PET-OMat, screening of polarisation-switching paths (24 atoms, 6 paths): 34 s on 4 vCPUs (AMD EPYC).", "Our DFT code, r²SCAN relaxation, 3 runs (24 atoms): from 24 s (112 k-points, 5 steps) to 2.4 min (24 k-points, spin-polarised, 10 steps) on 16 vCPUs (Intel Xeon), summing to 3.7 min.", "Our DFT code, r²SCAN single point, 2 runs (24 atoms): 22 s (250 k-points) and 95 s (200 k-points, spin-polarised) on 16 vCPUs (Intel Xeon).", "Our DFT code, r²SCAN relaxation, 2 runs (24 atoms, 36 k-points, spin-polarised): 8.8 min (12 steps) and 27 min (11 steps) on 16 vCPUs.", "Together these used 11 vCPU-hours."]}}